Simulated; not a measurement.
{"fragment": "Rh(CH2CHCH)(CO)2", "formula": "RhC5H4O2", "covered_by": "O*, 10 in the cell, or 9.9 a nm²", "face": "Rh(111)", "about": "Part of a network of reactions for the thermal atomic layer deposition of Rh on itself. The slab was cut from the crystal at rev-vdW-DF2's lattice (a = 3.811 Å), and is 6.6 Å thick, with its lowest 50% of atoms held. In rev-vdW-DF2's tests of this slab with Cl, CO and an adatom, a finer k-mesh than the energies' moved an energy of adsorption by up to 0.01 eV (0.6%), a wider cell (where the site was the same) by 0.04 eV (2.1%), and more held layers by 0.06 eV (3.0%), where the percentages are of those energies' mean size. The clean slab has no moment in rev-vdW-DF2, but r²SCAN+rVV10 has a magnetic state that is 3 meV an atom lower, which isn't used.", "method": "Plane-wave PAW DFT in our DFT code. rev-vdW-DF2 made the structures and vibrations, from starts that learned potentials proposed, and r²SCAN+rVV10, optB88-vdW and RPBE are single points on those structures. optB88-vdW is close kin to rev-vdW-DF2, so their agreement shows little. RPBE has no dispersion, so it binds large fragments too weakly, to the slab and to each other. A star marks what is adsorbed. Energies are electronic, with no zero-point energy unless they say so. PET-MAD ran with D3 dispersion. The slab is Rh64, with its lowest 32 atoms held, in a cell of 1.01 nm² by 25 Å, with a dipole correction. Its k-mesh is 2×2 shifted for structures and 3×3 shifted for energies, which are extrapolated from a Gaussian smearing of 0.2 eV. Each energy had a search for lower electronic states. rev-vdW-DF2's also tested for a magnet, and the other methods have spin only where it found one. In a bond or a structure the slab's atoms are marked (s) and the layer's (l), and z is from the slab's highest atom under the layer alone. Atoms count as bonded within 1.22 times the sum of their covalent radii plus 0.1 Å, and hollows of different stacking aren't told apart. Wavenumbers are with the slab held still, so by the reduced mass the stretch of a bond to one of its atoms is too low, by up to about half where that atom is much the lighter. The layer is held still too, so the stretch of a heavy atom's bond to one of its light atoms can be several times too low. The layer's copies are spectators, and whatever the equation names is added to them. Every structure has that same count, which stay whole on the slab but are arranged anew, and its energy is taken against the layer alone, as its own search arranged it, which needn't be the lowest way. What is added can squeeze the spectators into the rest of a small cell, which can cost more than on a wide face at this coverage. Only a metal atom that is added, bare or in a complex, may bond to spectators, and not if one of its ligands is their like. Any other bond to one counts as another species, and so as another step. Whether such a layer would form, or last at a process's temperature, isn't tested here.", "the_layer_alone_in_rev-vdW-DF2": {"copies_by_their_bonds": {"O to 3 Rh": 10}}, "known_errors": ["Against 9 binding energies of H, O and small molecules on Ru, Rh and Ir, derived from measurements, the mean absolute error was 0.33 eV (29% of the mean size) in rev-vdW-DF2, 0.49 (43%) in r²SCAN+rVV10, 0.33 (29%) in optB88-vdW and 0.29 (25%) in RPBE. In rev-vdW-DF2, all of them were too strong. RPBE's error is mostly that of NH₃ and two alkanes, which it binds too weakly or not at all. In rev-vdW-DF2, 7 differences between them of over 0.2 eV (0.61 on average) were 25% off, and 100% had the right sign. So rev-vdW-DF2 missed our pass mark (0.2 eV and 25%, with differences under 50% off and 85% right in sign). Trends between faces are barely tested. No measured case had a halogen, a precursor or a large ligand, or was on Mo or a compound.", "In all 26 whole reactions that were checked against tabulated enthalpies (of metal halides, carbonyls and RuO₄), all four methods put the way from the gaseous precursor to the film too far uphill, by a mean 1.6 to 1.9 eV a molecule (47% to 57% of the mean size). Their spread doesn't show this error, and how it's shared among the steps is unknown.", "That check is of clean faces. Among spectators only two values were checked, water's binding among O on Ru and CO's barrier to burning among O on Rh (with 0.44 of a layer, against the measured 0.5), and the mean absolute error was 0.18 eV (20% of the mean size) in rev-vdW-DF2, 0.33 (37%) in r²SCAN+rVV10, 0.18 (21%) in optB88-vdW and 0.27 (30%) in RPBE. These are too few for a pass.", "A lower arrangement may exist. A fragment that is no step's reactant has seldom had such a start.", "Of 161 random states and tops on covered faces, a search twice as long from another seed found one lower by over 0.1 eV for 29 (18%), by 1.12 eV at most, and only a higher one for 25. It found one for 1 of the 2 that had none.", "In 14 random cases with no spin in the narrower cells, VASP's r²SCAN+rVV10 gave the saddles' heights over their two ends within 0.008 eV of this program's on average (1.0% of their mean size), and 0.04 eV at worst."], "search": "The learned potential PET-MAD relaxed 56 starts, and then 64 changes to the lowest. Some were set aside, as it broke up (3 starts); it bonded to a spectator (1 start); two spectators came within bonding distance (1 start). Another learned potential relaxed the lowest again. DFT relaxed 5 of the proposed structures.", "reaction": "Rh(solid) + 5 CH4(g) + 2 H2O(g) → Rh(CH2CHCH)(CO)2* + 10 H2(g)", "its_energy_eV": {"covered": {"rev-vdW-DF2": 7.25, "r²SCAN+rVV10": 7.68, "optB88-vdW": 7.0, "RPBE": 9.39, "range": "2.39 eV, 31% of their mean size (0.68 eV without RPBE)", "signs": "agree"}, "clean": {"rev-vdW-DF2": 4.74, "r²SCAN+rVV10": 5.15, "optB88-vdW": 4.63, "RPBE": 6.73}}, "rise_from_the_clean_face_eV": {"rev-vdW-DF2": 2.51, "r²SCAN+rVV10": 2.53, "optB88-vdW": 2.38, "RPBE": 2.66, "range": "0.28 eV, 11% of their mean size (0.15 eV without RPBE)", "signs": "agree"}, "in_rev-vdW-DF2": {"bonded": "Rh to 3 Rh; C to 1 Rh (×2)", "bonded_on_the_clean_face": "Rh to 3 Rh; C to 1 Rh (×3); C to 3 Rh", "bonds_to_the_slab_Å": {"Rh1–Rh(s)": [2.59, 2.77, 2.79], "C2–Rh(s)": [2.06], "C9–Rh(s)": [1.99]}, "own_bonds_Å": {"Rh1–C2": 2.18, "Rh1–C4": 2.27, "C2–C4": 1.41, "Rh1–C6": 2.17, "C4–C6": 1.42, "Rh1–C9": 2.06, "C9–O10": 1.17, "Rh1–C11": 1.89, "C11–O12": 1.15}, "bader_charge_e": 0.18, "bader_charges_e": {"Rh1": 0.45, "C2": -0.27, "C4": -0.03, "C6": -0.12, "C9": 0.9, "O10": -1.06, "C11": 1.01, "O12": -1.08}, "work_function_eV": {"the_layer_alone": 6.58, "with_it": 5.48}, "wavenumbers_cm-1": "42 76 91 96 109 129 140 203 221 265 342 366 381 387 402 422 434 470 485 573 712 801 937 963 979 1109 1223 1254 1394 1460 1869 2025 3014 3033 3034 3119", "to_the_nearest_spectators_Å": ["H3–O(l) 1.93", "H7–O(l) 2.06", "H7–O(l) 2.40"], "structure_Å": "Rh1 0.00 0.00 2.10; C2 -0.63 2.08 2.02; H3 -1.65 2.45 2.19; C4 0.09 1.97 3.23; H5 -0.47 2.19 4.15; C6 1.30 1.24 3.33; H7 2.11 1.34 2.61; H8 1.62 0.90 4.33; C9 -1.95 -0.66 1.96; O10 -2.70 -0.93 2.81; C11 0.60 -1.53 3.03; O12 0.93 -2.35 3.76; Rh(s) 0.93 -0.57 -0.24; Rh(s) -0.39 1.77 0.00; Rh(s) -1.74 -0.55 -0.01; O(l) -3.02 3.27 1.09; O(l) 3.48 0.90 1.14; O(l) 2.14 3.24 1.15"}, "notes": ["Rh(CH2CHCH)(CO)2* is bound differently on the clean face (Rh to 3 Rh; C to 1 Rh (×3); C to 3 Rh), so the two faces' values are of unlike states."], "doubts": ["Some of these results are doubtful; see the notes after them."], "notes_on_the_results": {"doubts": ["Rh(CH2CHCH)(CO)2* on the clean face has a ligand that touches its Rh only by another atom than the usual C, which is 2.67 Å away."]}, "run_times": ["a search for a fragment's layers with the learned potential PET-MAD (84 atoms): 712 s on 16 vCPUs (AMD EPYC).", "anneals by molecular dynamics, and relaxations with a learned potential, and not DFT (74 atoms): 93 s on one shared H100.", "relaxations with a learned potential, and not DFT, 2 runs (74 to 86 atoms): 1 to 2 s each on one shared H100.", "rev-vdW-DF2 relaxation of a slab in our DFT code, 10 runs (74 to 86 atoms): 32 to 237 s each on 16 vCPUs (AMD EPYC, Intel Xeon).", "rev-vdW-DF2 single point on a slab in our DFT code, with a search for lower electronic states, 4 runs (74 to 86 atoms): 20 to 332 s each on 16 vCPUs (AMD EPYC).", "a search for a fragment's poses with the learned potential PET-MAD (76 atoms): 836 s on 16 vCPUs (AMD EPYC).", "a search for a fragment's poses among spectators with the learned potential PET-MAD (86 atoms): 285 s on 16 vCPUs (Intel Xeon).", "r²SCAN+rVV10 single point on a slab in our DFT code, with a search for lower electronic states, 2 runs (74 to 86 atoms): 158 to 168 s each on 16 vCPUs (AMD EPYC).", "optB88-vdW single point on a slab in our DFT code, with a search for lower electronic states, 2 runs (74 to 86 atoms): 45 to 47 s each on 16 vCPUs (AMD EPYC).", "RPBE single point on a slab in our DFT code, with a search for lower electronic states, 2 runs (74 to 86 atoms): 31 to 77 s each on 16 vCPUs (AMD EPYC, Intel Xeon).", "rev-vdW-DF2 force constants of an adsorbate by finite differences in our DFT code, 2 runs (86 atoms): 648 to 1,244 s each on 16 vCPUs (AMD EPYC)."]}